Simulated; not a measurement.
{"formula": "KErP4O12", "space_group": "P2_1", "property": "relaxed structure and formation energy", "method": {"name": "r²SCAN", "program": "our DFT code", "known_error": "On compounds of trivalent lanthanides with 4f in the core in our tests, it missed measured volumes by 1.5% and five formation enthalpies by 0.1 eV per atom on average. Its competing phases and elements may have used any of our builds. Put on one zero, their energies agreed within 0.13 meV per atom in nine of ten, but about one magnetic run in fifty ended in another state."}, "notes": ["The hull is built from a list of measured and predicted phases of these elements, in the same method. Most of those were relaxed by a learned potential and then loosely by DFT, which in a few left the potential's cell as it was.", "A label such as P1 counts that element's sites, in the structure's order.", "The formation energy is relative to bcc K, hcp Er (taken without spin, though weak 5d moments would lower that metal by about 20 meV per atom in r²SCAN with 4f frozen), black P (measured enthalpies usually start from red P or else from white P, which lies higher) and O₂ molecules.", "Er is calculated as trivalent, with its 4f electrons held in the core, so their moment and levels are left out. Its PAW file is pslibrary's, regenerated with an added f projector that was set by agreement with VASP.", "Holding 4f in the core leaves false steps in formation energy from one lanthanide to the next. In our tests against measurement, and relative to La₂O₃, the sesquioxides in plain r²SCAN are bound too weakly by 0.4 eV for each Pr, 0.25 for Nd and 0.1 for Sm, and too strongly by up to 0.1 for Tb to Er and 0.2 for Tm. Gd's and Lu's, with 4f in the valence, are 0.15 and 0.2 too weak on that scale. The steps are smaller in alloys. The energy above the hull mostly cancels these steps. A frozen 4f shell overstates the lanthanides' contraction. In our r²SCAN tests against measured cells, insulators' volumes were typically 2% too large with Pr or Nd and 1 to 2% too small with Dy to Tm, against 0.5% too large with Y, La or Lu.", "The gap in r²SCAN is usually too narrow, but the 4f levels that are left out, above all Pr's and Tb's, can really lie inside a wide gap, and make the real one narrower still."], "caution": "Some of these results are doubtful; see the notes after them.", "values": {"formation_energy_eV_per_atom": -2.669, "energy_above_hull_meV_per_atom": 5, "band_gap_eV": 6.23, "gap_is_direct": false, "least_direct_gap_eV": 6.27, "density_g_per_cm3": 3.72, "volume_Å3_per_atom": 12.94, "magnetic_order_without_4f_moments": "none", "dimensions_of_bonding": 3, "is_polar": true, "nearest_neighbours_Å": {"P–O": 1.48, "Er–O": 2.25, "K–O": 2.74}, "neighbours": {"K": "11 O (8 at 2.74 to 3.11 and 3 at 3.51 to 3.56 Å) [2 more O at 3.79 to 3.90 Å]", "Er": "8 O at 2.25 to 2.40 Å", "P1, P2, P3 and P4": "4 O at 1.48 to 1.61 Å", "O1, O3, O4, O5, O7, O9 and O11": "1 P at 1.48 to 1.49 Å, 1 Er at 2.25 to 2.40 Å and 1 K at 2.74 to 2.98 Å", "O2, O6 and O8": "2 P at 1.59 to 1.61 Å (128 to 140° apart)", "O10": "1 P at 1.49 Å, 1 Er at 2.27 Å and 1 K at 3.11 Å", "O12": "2 P at 1.59 and 1.60 Å (147° apart) and 1 K at 3.52 Å"}, "shortest_distances_of_other_pairs_Å": {"K–P": 3.18, "K–Er": 3.9}, "lowest_mixture_of_other_formulas": [{"formula": "ErP3O9", "space_group": "P2_1/m", "share_of_atoms": 0.722, "formation_energy_eV_per_atom": -2.748, "structure_is_from": "the Materials Project"}, {"formula": "KPO3", "space_group": "P2_1/c", "share_of_atoms": 0.278, "formation_energy_eV_per_atom": -2.45, "structure_is_from": "the Materials Project"}], "energy_above_that_mixture_meV_per_atom": -3}, "measured": ["Measured at an unlisted temperature: a = 7.285 Å, b = 8.444 Å, c = 8.012 Å and β = 91.96° (Doklady Akademii Nauk SSSR 252, 607, 1980; COD 1530215). The relaxed volume is 5.4% smaller. In the measured cell, the relaxed fractional coordinates put every atom within 0.18 Å of its measured place.", "Measured: volume 13.68 Å³/atom (diffraction)."], "structure": {"cell": {"a": 7.218, "b": 8.259, "c": 7.816, "beta": 91.58}, "sites": [["K", "2a", 0.2336, -0.0115, 0.2805], ["Er", "2a", 0.2623, 0.3031, 0.7569], ["P", "2a", 0.0627, 0.9281, 0.9062], ["P", "2a", 0.1135, 0.5551, 0.4019], ["P", "2a", 0.4024, 0.7189, 0.9047], ["P", "2a", 0.5036, 0.9549, 0.6197], ["O", "2a", 0.0216, 0.7103, 0.3542], ["O", "2a", 0.0341, 0.413, 0.28], ["O", "2a", 0.0776, 0.4008, 0.9606], ["O", "2a", 0.111, 0.4989, 0.5822], ["O", "2a", 0.1786, 0.0759, 0.9281], ["O", "2a", 0.1895, 0.7703, 0.8967], ["O", "2a", 0.3343, 0.0579, 0.6159], ["O", "2a", 0.3219, 0.5684, 0.3412], ["O", "2a", 0.4124, 0.5552, 0.8274], ["O", "2a", 0.4795, 0.7475, 0.0808], ["O", "2a", 0.4634, 0.3545, 0.5351], ["O", "2a", 0.4897, 0.344, 0.2139]], "relaxed_in": "r²SCAN", "before_relaxation": {"source": "a measured one from the Crystallography Open Database", "space_group": "P2_1", "cell": {"a": 7.285, "b": 8.444, "c": 8.012, "beta": 91.96}, "sites": [["K", "2a", 0.2267, 0, 0.2816], ["Er", "2a", 0.2654, 0.3065, 0.758], ["P", "2a", 0.0663, 0.9268, 0.9021], ["P", "2a", 0.1216, 0.5572, 0.3962], ["P", "2a", 0.3972, 0.725, 0.8964], ["P", "2a", 0.4995, 0.9522, 0.6196], ["O", "2a", 0.037, 0.7115, 0.347], ["O", "2a", 0.045, 0.4225, 0.275], ["O", "2a", 0.066, 0.3975, 0.962], ["O", "2a", 0.111, 0.4985, 0.569], ["O", "2a", 0.184, 0.0705, 0.929], ["O", "2a", 0.186, 0.7725, 0.875], ["O", "2a", 0.33, 0.0515, 0.615], ["O", "2a", 0.33, 0.5655, 0.344], ["O", "2a", 0.415, 0.5635, 0.825], ["O", "2a", 0.464, 0.7565, 0.069], ["O", "2a", 0.469, 0.3495, 0.528], ["O", "2a", 0.492, 0.3445, 0.216]]}}, "notes_on_the_results": {"notes": ["DFT reaches this structure both by itself and after a learned potential has taken the relaxation's first steps. No distortion of lower symmetry was looked for, except any that an order of spins or orbitals brings, so the crystal may be unstable against one.", "Its volume ends 5% smaller than in the measured structure from which it began, which is beyond the usual error.", "Through its 8 O, Er shares corners with 8 P. Through its 4 O, each P shares corners with 2 Er and 2 P (P–O–P 128 to 147°). That count leaves out K.", "The crystal lies 5 meV per atom above another structure of this formula, a measured one (COD 1529787) in space group P2_1/c. That structure has a formation energy of −2.674 eV per atom and 13.0 Å³ per atom, and is listed with 72 atoms in its primitive cell. On its own mesh of k-points, that structure's gap is 6.4 eV in r²SCAN.", "The relaxed crystal is itself among the listed phases, one from the Materials Project, and the Materials Project or the COD lists a sample in its space group.", "No moments survive from a start with parallel spins.", "The band gap is indirect, from the zone-boundary point k = (0.5, 0, −0.5) to Γ. The least direct gap lies at Γ. Here k is in the reciprocal axes of the conventional cell."]}, "run_times": {"relaxation_and_ground_state": ["The learned potential PET-OMat, first guess at the structure, which DFT may not use (36 atoms): 12 s on 4 vCPUs (Intel Xeon).", "Our DFT code, r²SCAN single point, 3 runs (36 atoms): from 17 s (24 k-points, spin-polarised) to 24 s (90 k-points) on 16 vCPUs (AMD EPYC), summing to 59 s.", "Our DFT code, r²SCAN relaxation, 2 runs (36 atoms): 17 s (16 k-points, 6 steps) and 25 s (24 k-points, 8 steps) on 16 vCPUs (AMD EPYC).", "Our DFT code, r²SCAN single point with band energies, 2 runs (36 atoms, 24 k-points): 15 s (bands at 16 k-points) and 31 s (bands at 65 k-points) on 16 vCPUs (AMD EPYC).", "Together these used 40 vCPU-minutes."]}}